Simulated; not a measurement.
{"series": "SiHCl3* → SiCl3* + H* on IrSi(011)", "what_changes": "the layer that covers the face", "about": "These values are gathered from the members' own records, and the series may have further members that aren't given here. A pair of members is compared in the methods that have both. The methods disagree on it if two put it in opposite orders, each by more than any stated margin, and it's otherwise too close to tell if one is within that margin. Signs are counted likewise. A percentage is null where the mean size is within the margin. Agreement between methods doesn't show that they're right.", "quantities": [{"quantity": "the top above the free molecule, in eV", "methods_and_checks": ["Plane-wave PAW DFT. rev-vdW-DF2 made the structures and vibrations, from starts that learned potentials proposed, and r²SCAN+rVV10, optB88-vdW and RPBE are single points on those structures. optB88-vdW is close kin to rev-vdW-DF2, so their agreement shows little. RPBE has no dispersion, so it binds large fragments too weakly, to the slab and to each other. A star marks what is adsorbed. Energies are electronic, with no zero-point energy unless they say so. PET-MAD ran with D3 dispersion. A covered cell keeps its whole layer, and no barrier to getting through that is counted. Against 15 barriers of small molecules on Ru, Rh, Ir and NiAl, derived from measurements (three are those of functionals that match molecular beams, one of them RPBE), the mean absolute error was 0.41 eV (46% of the mean size) in rev-vdW-DF2, 0.50 (55%) in r²SCAN+rVV10, 0.35 (39%) in optB88-vdW and 0.16 (18%) in RPBE. On average rev-vdW-DF2 put the 7 from the gas 0.56 eV (77%) too low, the 5 splittings on the surface 0.29 eV (31%) too low and the 3 recombinations 0.28 eV (22%) too high. In rev-vdW-DF2, 29 differences between them of over 0.2 eV (0.87 on average) were 58% off, and 86% had the right sign. So rev-vdW-DF2 missed our pass mark (0.2 eV and 25%, with differences under 50% off and 85% right in sign). RPBE met it. Trends between faces are barely tested. No measured case had a halogen, a precursor or a large ligand, or was on Mo or a silicide. That check is of clean faces. Among spectators only two values were checked, water's binding among O on Ru and CO's barrier to burning among O on Rh (with 0.44 of a layer, against the measured 0.5), and the mean absolute error was 0.18 eV (20% of the mean size) in rev-vdW-DF2, 0.33 (37%) in r²SCAN+rVV10, 0.18 (21%) in optB88-vdW and 0.27 (30%) in RPBE. These are too few for a pass."], "members": [{"member": "none", "rev-vdW-DF2": -0.43, "r²SCAN+rVV10": -0.52, "optB88-vdW": -0.46, "RPBE": 0.4}, {"member": "CH2CHCH2*, 4 in the cell, or 2.5 a nm²", "note": "Its own record lists doubts.", "rev-vdW-DF2": 0.42, "r²SCAN+rVV10": 0.52, "optB88-vdW": 0.33, "RPBE": 1.61}, {"member": "PF3*, 6 in the cell, or 3.8 a nm²", "rev-vdW-DF2": -0.01, "r²SCAN+rVV10": -0.17, "optB88-vdW": -0.1, "RPBE": 1.57}, {"member": "F*, 8 in the cell, or 5.1 a nm²", "note": "Its own record lists doubts.", "rev-vdW-DF2": -0.11, "r²SCAN+rVV10": -0.24, "optB88-vdW": -0.2, "RPBE": 1.0}, {"member": "Cl*, 12 in the cell, or 7.6 a nm²", "note": "Its own record lists doubts. ", "rev-vdW-DF2": 0.87, "r²SCAN+rVV10": 0.76, "optB88-vdW": 0.99, "RPBE": 2.97}, {"member": "Si*, 12 in the cell, or 7.6 a nm²", "rev-vdW-DF2": -0.25, "r²SCAN+rVV10": -0.25, "optB88-vdW": -0.29, "RPBE": 0.67}, {"member": "Ir*, 30 in the cell, or 19.1 a nm²", "note": "Its own record lists doubts.", "rev-vdW-DF2": -0.4, "r²SCAN+rVV10": -0.58, "optB88-vdW": -0.43, "RPBE": 0.48}], "agreement": {"margin": 0.05, "all methods but RPBE": {"on_each_member's_sign": {"agree": 6, "disagree": 0, "too_close_to_tell": 1}, "on_each_pair's_order": {"agree": 19, "disagree": 0, "too_close_to_tell": 2}}, "all methods": {"on_each_member's_sign": {"agree": 2, "disagree": 5}, "on_each_pair's_order": {"agree": 18, "disagree": 1, "too_close_to_tell": 2}}, "r²SCAN+rVV10 against rev-vdW-DF2": {"on_each_member's_sign": {"agree": 6, "disagree": 0, "too_close_to_tell": 1}, "on_each_pair's_order": {"agree": 19, "disagree": 0, "too_close_to_tell": 2}, "mean_difference": -0.0814, "mean_absolute_difference_as_percent_of_the_mean_size": 30.9, "mean_absolute_difference_in_changes_between_members_as_percent_of_their_mean_size": 20.8}, "optB88-vdW against rev-vdW-DF2": {"on_each_member's_sign": {"agree": 6, "disagree": 0, "too_close_to_tell": 1}, "on_each_pair's_order": {"agree": 20, "disagree": 0, "too_close_to_tell": 1}, "mean_difference": -0.0357, "mean_absolute_difference_as_percent_of_the_mean_size": 19.7, "mean_absolute_difference_in_changes_between_members_as_percent_of_their_mean_size": 14.0}, "RPBE against rev-vdW-DF2": {"on_each_member's_sign": {"agree": 2, "disagree": 4, "too_close_to_tell": 1}, "on_each_pair's_order": {"agree": 19, "disagree": 0, "too_close_to_tell": 2}, "mean_difference": 1.23, "mean_absolute_difference_as_percent_of_the_mean_size": 345.8, "mean_absolute_difference_in_changes_between_members_as_percent_of_their_mean_size": 94.8}}}]}